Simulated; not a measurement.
{"formula": "V3Rh4Pd", "space_group": "Pmma", "property": "Bader charges", "method": {"name": "r²SCAN, with Bader's analysis of the density", "program": "our DFT code", "known_error": "In our tests on over 100 crystals, our DFT code's and VASP's mean charges of an element differed by 0.01 e in the median, and by about 0.3 e at most, in perchlorates, where our DFT code's match a calculation with all the electrons."}, "notes": ["Sites are numbered by element in the order of the structure's list, and are given only where an element's atoms differ by 0.05 e or more.", "A Bader charge is not an oxidation state: in a salt it's usually smaller, and in an alloy it also counts how the atoms share the space.", "Our own script averages the atoms' charges, and gives any maximum of the density on a bond between two like atoms of a non-metal or metalloid to those atoms.", "Electrons between the atoms, as in an electride, count as an atom's unless the density has a maximum there.", "The remaining notes are on the crystal's structure and ground state.", "r²SCAN can give a metal moments that are too large, or that the real one lacks, and can choose the wrong order."], "values": {"mean_charges_e": {"V": 1.11, "Rh": -0.72, "Pd": -0.42}, "charges_of_unlike_sites_e": {"V1": 1.15, "V2": 1.03, "V3": 1.14}, "mean_basin_volumes_Å3": {"V": 9.8, "Rh": 16.2, "Pd": 14.7}}, "structure": {"cell": {"a": 8.632, "b": 5.482, "c": 4.606}, "sites": [["V", "2a", 0, 0, 0], ["V", "2e", 0.25, 0, 0.3496], ["V", "2f", 0.25, 0.5, 0.339], ["Rh", "4h", 0, 0.2447, 0.5], ["Rh", "4k", 0.25, 0.2515, 0.8495], ["Pd", "2b", 0, 0.5, 0]], "relaxed_in": "r²SCAN", "starting_structure": "a calculated one from the Alexandria database"}, "ground_state": {"method": "r²SCAN", "program": "our DFT code", "energy_above_hull_meV_per_atom": 58, "magnetic_order": "antiferromagnetic"}, "run_times": {"this_property": ["Our DFT code, r²SCAN single point with Bader charges (32 atoms, 240 k-points, spin-polarised): 6.8 min on 16 vCPUs (Intel Xeon)."]}}